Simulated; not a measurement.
{"formula": "LiHg2GaS4", "space_group": "I-42m", "property": "relaxed structure and formation energy", "method": {"name": "r²SCAN", "program": "dft", "known_error": "On compounds other than oxides and halides in our tests, it missed measured formation enthalpies by 0.06 eV per atom and volumes by 1.6% on average. Its competing phases and elements may have used any of our builds. Put on one zero, their energies agreed within 0.13 meV per atom in nine of ten, but about one magnetic run in fifty ended in another state."}, "notes": ["A learned potential took the relaxation's first steps, and DFT finished it. No distortion of lower symmetry was looked for, except any that an order of spins or orbitals brings, so the crystal may be unstable against one.", "The values with spin–orbit coupling rest on a further run, with no atom moved. All the others leave it out.", "The hull is built from a list of measured and predicted phases of these elements, in the same method. Most of those were relaxed by a learned potential and then loosely by DFT, which in a few left the potential's cell as it was.", "Our list of phases has no other structure of this formula, so none was compared.", "The gap in r²SCAN is typically 20 to 30% too narrow, by our tests."], "values": {"formation_energy_eV_per_atom": -0.696, "energy_above_hull_meV_per_atom": 21, "cohesive_energy_eV_per_atom": 2.84, "band_gap_eV": 1.39, "gap_is_direct": true, "least_direct_gap_eV": 1.39, "density_g_per_cm3": 5.49, "volume_Å3_per_atom": 22.93, "magnetic_order": "none", "formation_energy_with_spin_orbit_eV_per_atom": -0.704, "band_gap_with_spin_orbit_eV": 1.37, "least_direct_gap_with_spin_orbit_eV": 1.37, "dimensions_of_bonding": 3, "is_polar": false, "nearest_neighbours_Å": {"Ga–S": 2.29, "Li–S": 2.47, "Hg–S": 2.56}, "neighbours": {"Li": "4 S at 2.47 Å [LiS₄ tetrahedron, angles 104 to 121°]", "Hg": "4 S at 2.56 Å [HgS₄ tetrahedron]", "Ga": "4 S at 2.29 Å [GaS₄ tetrahedron, angles 107 to 116°]", "S": "1 Ga at 2.29 Å, 1 Li at 2.47 Å and 2 Hg at 2.56 Å"}, "shortest_distances_of_other_pairs_Å": {"Li–Hg": 3.99, "Hg–Ga": 3.99}, "lowest_mixture_of_other_formulas": [{"formula": "HgS", "space_group": "P3_221", "share_of_atoms": 0.5, "formation_energy_eV_per_atom": -0.24, "structure_is_from": "the Materials Project"}, {"formula": "LiGaS2", "space_group": "Pna2_1", "share_of_atoms": 0.5, "formation_energy_eV_per_atom": -1.193, "structure_is_from": "the Materials Project"}], "energy_above_that_mixture_meV_per_atom": 21}, "structure": {"cell": {"a": 5.767, "c": 11.035}, "sites": [["Li", "2a", 0, 0, 0], ["Hg", "4d", 0, 0.5, 0.25], ["Ga", "2b", 0, 0, 0.5], ["S", "8i", 0.2373, 0.2373, 0.3895]], "relaxed_in": "r²SCAN", "before_relaxation": {"source": "a calculated one, made by putting other elements into a structure from the Materials Project or the Crystallography Open Database and relaxing it with the learned potential PET-OMat", "space_group": "I-42m", "cell": {"a": 5.771, "c": 11.34}, "sites": [["Li", "2a", 0, 0, 0], ["Hg", "4d", 0, 0.5, 0.25], ["Ga", "2b", 0, 0, 0.5], ["S", "8i", 0.2382, 0.2382, 0.3897]]}}, "notes_on_the_results": {"notes": ["Through its 4 S, Li shares corners with 8 Hg and 4 Ga. Through its 4 S, Hg shares corners with 4 Li, 4 Hg (Hg–S–Hg 106°) and 4 Ga. Through its 4 S, Ga shares corners with 4 Li and 8 Hg.", "The formation energy is relative to bcc Li, solid Hg, α-Ga and orthorhombic S₈.", "No moments survive from a start with parallel spins.", "The band gap is direct, at Γ."]}, "run_times": {"relaxation_and_ground_state": ["The learned potential PET-MAD, first guess at the structure, which DFT may not use (8 atoms): 12 s on 4 vCPUs (Intel Xeon).", "r²SCAN single point, 3 runs (8 atoms): from 5 s (32 k-points) to 25 s (75 k-points, spin-polarised) on 4 vCPUs, summing to 37 s.", "r²SCAN relaxation (8 atoms, 75 k-points, 5 steps): 8 s on 4 vCPUs (Intel Xeon 6975P-C).", "r²SCAN single point with band energies, 2 runs (8 atoms, 75 k-points): 5 s (bands at 3 k-points) and 18 s (bands at 38 k-points) on 4 vCPUs.", "r²SCAN+SOC single point with band energies (8 atoms, 32 k-points, bands at 7 k-points): 12 s on 4 vCPUs (Intel Xeon Platinum 8488C).", "Together these used 6.1 vCPU-minutes."]}}